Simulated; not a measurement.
{"material": "amorphous SiO₂/largely crystalline HfO₂ with an oxide layer of 75% Dy and 25% Na", "family": "dipole layers between amorphous silica and largely crystalline hafnia", "design": {"dopant": "Na", "codopant": "Dy", "share": 75}, "added_cations_1e14_per_cm2": {"Dy": 5.44, "Na": 1.81}, "method": "Learned potentials made this structure. NEP89 quenched the two films, and PET-MAD relaxed them, and then, with every mass set to 25 u, melted the middle of the stack at 5000 K, held it at 3200 K for 4.5 ps, cooled it to 1400 K in 9 ps and then to 100 K, and relaxed it. r²SCAN in our DFT code at 500 eV (PAW, Γ point, dipole correction) then relaxed it for up to 12 steps, towards 0.12 eV/Å. Atoms tagged 0 stayed where the potentials put them, and those tagged 2 moved as one body. The undoped stacks' and crystalline oxides' values were calculated beforehand in our DFT code, with the same PAW files. A threshold shift is the vacuum step of a blank, which is the same stack with a layer of HfO₂, less this stack's. The learned potential is poor for open 4f shells, so it melted Y in place of Dy, and only the DFT relaxation tells the two apart. There Dy is trivalent, with its 4f electrons held in the core, so their levels are left out of the gap.", "check_against_measurements": "This method missed its check: for six elements, differences between mean shifts were 0.32 V off, where 0.25 was allowed and predicting no change gives 0.44. That supports a large change's direction, and not its size. The other quantities are unchecked. Measured with Dy alone, in other stacks: about −0.25 V from a 1 nm cap, of which an unknown share reached the interface (Van Elshocht et al., Journal of Vacuum Science and Technology B 27, 209, 2009). No measured shift was compared for Na.", "limits": "There is no silicon channel, gate metal or fixed charge, and the layer was put at the interface by hand. The potentials have no explicit long-range electrostatics. PET-MAD's energies favour large dipoles more than r²SCAN's do, so it probably exaggerates differences between layers. The slab's free faces can set its gap. The melt's height is fixed by an assumed volume for each oxide, which the added thickness mostly repeats.", "note": "This is one small glass. Its step scatters from glass to glass by 0.6 to 1.2 V, depending on the layer, so only the mean of many is a prediction. A state's shares are as our DFT code divides it among the atoms, and another division would give other shares.", "caution": "Some of these results are doubtful; see the notes after them.", "zero_of_the_shifts": "The blank only adds HfO₂ to HfO₂, which should shift nothing, yet its vacuum step lies 0.26 ± 0.05 V from that of the stack with no layer, for an unknown cause. So the zero of these shifts is unsure by about that much, and those from the blank were mostly more negative than the measured ones.", "threshold_shift_of_all_cells_V": {"mean": -0.84, "standard_error": 0.089, "cells": 127, "mean_from_the_stack_with_no_layer": -0.579}, "r2SCAN": {"vacuum_step_hafnia_less_silica_eV": -2.398, "slab_gap_eV": 3.043, "highest_filled_state_shares": {"O": 0.95, "Si": 0.04, "Hf": 0.0, "Na": 0.0, "Dy": 0.01}, "lowest_empty_state_shares": {"O": 0.39, "Si": 0.0, "Hf": 0.61, "Na": 0.0, "Dy": 0.0}, "threshold_shift_V": 1.624, "largest_force_left_eV_per_angstrom": 0.089, "dopants": {"Dy": {"effective_coordination_number": 5.37, "oxygen_bond_angstrom": 2.262, "share_of_its_oxygens_on_Si": 0.58, "share_of_its_oxygens_on_Hf": 0.54}, "Na": {"effective_coordination_number": 3.68, "oxygen_bond_angstrom": 2.358, "share_of_its_oxygens_on_Si": 0.89, "share_of_its_oxygens_on_Hf": 0.33}}, "Si_O_Si_bridges": 39, "oxygens_on_one_Si": 18, "O_O_bonds": 0}, "structure_from_the_learned_potentials": {"cell_angstrom": [10.5, 10.5, 29.0], "elements": "O O O O O O Si O O O O Si O Si O O O O O O Si Si O O O Si O O Si Si O O Si O O O Si Si O O O Si O Si O Si O O O O O Si Si Si O O Si Si O Si O Si O Si O O O Si O O O Si O O O Hf O O O Hf Hf Hf O O O Hf Hf O O O O O O O O O O O Hf O O Hf O Hf O Hf O O Hf Hf O O Hf O O Hf Hf Hf O O O O O Hf Hf Hf O O O O O O Hf O O O Hf Hf O O Hf Hf O O O Na O Dy Dy Dy O Dy Dy O O O O O O O Dy Na", "tags": "100011010110110101000100011010111101001101001011100110001101101100100010121122221211212212122221111112212112212121122112222121111212211211122212111111111111111111", "positions_angstrom": [[8.566, 8.12, 17.667], [0.661, 9.747, 8.223], [6.392, 0.08, 5.958], [7.056, 6.276, 7.848], [10.391, 2.679, 11.824], [6.681, 4.311, 9.782], [3.548, 4.322, 8.47], [0.625, 3.482, 14.841], [1.014, 5.761, 5.6], [0.931, 9.776, 10.804], [6.115, 1.522, 15.081], [2.032, 4.522, 5.899], [3.798, 10.091, 12.755], [6.64, 8.776, 9.917], [0.21, 8.219, 6.105], [8.952, 2.229, 9.579], [8.786, 9.761, 6.948], [3.666, 5.599, 9.45], [6.623, 9.384, 8.373], [3.448, 2.837, 9.117], [7.683, 5.137, 8.779], [4.404, 8.769, 12.028], [4.848, 4.446, 7.501], [6.923, 8.059, 6.023], [3.56, 4.6, 5.247], [10.417, 5.745, 9.49], [5.202, 5.601, 11.487], [0.083, 6.417, 8.012], [1.425, 0.002, 9.483], [8.781, 2.547, 7.973], [5.903, 7.319, 9.75], [2.144, 7.077, 13.102], [3.028, 0.515, 13.892], [3.649, 4.957, 13.638], [0.452, 0.403, 5.845], [10.214, 7.752, 12.703], [10.4, 6.648, 6.402], [6.131, 1.59, 6.526], [0.348, 4.166, 9.654], [8.034, 0.359, 13.393], [1.228, 3.154, 5.45], [0.796, 6.67, 12.199], [7.602, 1.926, 7.085], [0.953, 1.858, 6.411], [0.793, 6.604, 10.559], [5.069, 4.354, 5.894], [8.805, 5.797, 9.79], [5.63, 9.426, 11.124], [5.327, 3.006, 11.874], [2.431, 1.623, 7.021], [10.278, 2.245, 7.465], [3.547, 6.582, 13.802], [10.444, 2.672, 10.212], [3.51, 1.493, 8.213], [5.62, 2.829, 5.574], [5.017, 1.381, 7.679], [7.706, 1.012, 14.834], [6.155, 4.28, 11.342], [8.871, 6.285, 5.915], [4.592, 6.576, 10.352], [1.02, 1.59, 9.681], [7.275, 6.494, 6.256], [6.157, 5.37, 15.561], [8.865, 9.129, 16.342], [2.263, 4.556, 7.511], [8.531, 4.134, 7.841], [8.086, 8.993, 10.555], [10.399, 9.663, 6.778], [6.222, 5.468, 5.502], [3.064, 0.186, 9.022], [3.307, 10.388, 15.407], [7.186, 9.444, 6.837], [0.647, 1.239, 20.095], [4.013, 10.177, 23.74], [4.026, 6.448, 20.217], [8.734, 8.463, 19.671], [9.249, 2.53, 21.739], [7.509, 7.737, 23.695], [7.515, 10.179, 23.743], [5.76, 3.778, 23.323], [5.743, 3.364, 19.586], [7.512, 1.119, 22.218], [9.788, 1.748, 17.711], [7.328, 1.123, 20.077], [4.01, 2.484, 23.69], [9.181, 1.87, 19.588], [4.015, 6.364, 22.217], [9.262, 0.0, 21.929], [3.79, 3.751, 19.58], [4.009, 4.927, 23.748], [9.608, 10.118, 19.17], [2.255, 2.524, 21.738], [0.515, 4.924, 23.753], [9.257, 7.778, 21.737], [5.764, 0.001, 21.926], [8.018, 3.62, 19.571], [7.749, 6.526, 20.045], [8.922, 5.258, 15.104], [2.241, 2.575, 19.562], [5.78, 5.128, 18.573], [9.02, 5.39, 17.639], [5.764, 9.029, 23.315], [5.758, 2.527, 21.735], [4.572, 5.468, 16.885], [7.51, 4.929, 23.752], [9.411, 5.107, 19.52], [4.312, 8.755, 19.254], [0.505, 2.482, 23.693], [9.259, 3.779, 23.327], [5.717, 7.201, 19.395], [5.764, 5.248, 21.933], [4.304, 3.568, 16.289], [7.512, 6.367, 22.223], [4.002, 1.122, 20.13], [3.751, 2.01, 14.178], [2.266, 9.026, 23.316], [0.516, 6.361, 22.22], [5.499, 0.09, 19.249], [3.604, 6.836, 15.422], [2.271, 7.773, 21.731], [7.504, 2.486, 23.696], [4.019, 7.735, 23.688], [9.263, 5.252, 21.94], [2.383, 7.469, 19.511], [4.012, 1.115, 22.215], [0.704, 0.144, 17.961], [0.399, 6.653, 19.98], [6.878, 9.012, 19.626], [0.361, 3.727, 19.352], [0.52, 7.732, 23.687], [10.415, 9.611, 16.412], [2.263, 5.246, 21.93], [9.263, 9.03, 23.32], [3.019, 6.549, 17.872], [5.077, 10.316, 17.314], [0.513, 10.173, 23.746], [7.783, 6.359, 16.252], [4.493, 1.517, 16.326], [5.606, 2.031, 18.17], [2.26, 10.498, 21.927], [0.511, 1.114, 22.22], [2.261, 3.778, 23.323], [1.866, 9.036, 18.354], [5.764, 7.776, 21.731], [3.661, 7.788, 10.933], [6.146, 0.925, 11.985], [0.501, 5.164, 12.72], [1.878, 3.199, 13.238], [3.773, 8.622, 16.874], [9.595, 9.642, 11.953], [5.708, 7.315, 17.341], [9.237, 3.98, 13.295], [5.42, 3.682, 14.086], [7.256, 4.397, 12.549], [1.589, 0.949, 13.403], [7.957, 10.451, 16.082], [8.485, 2.453, 14.97], [4.675, 7.681, 13.24], [8.512, 7.97, 15.254], [2.266, 1.521, 17.828], [9.783, 3.521, 16.399], [0.119, 7.051, 14.832]]}, "structure_after_r2SCAN": {"cell_angstrom": [10.5, 10.5, 29.0], "elements": "O O O O O O Si O O O O Si O Si O O O O O O Si Si O O O Si O O Si Si O O Si O O O Si Si O O O Si O Si O Si O O O O O Si Si Si O O Si Si O Si O Si O Si O O O Si O O O Si O O O Hf O O O Hf Hf Hf O O O Hf Hf O O O O O O O O O O O Hf O O Hf O Hf O Hf O O Hf Hf O O Hf O O Hf Hf Hf O O O O O Hf Hf Hf O O O O O O Hf O O O Hf Hf O O Hf Hf O O O Na O Dy Dy Dy O Dy Dy O O O O O O O Dy Na", "tags": "100011010110110101000100011010111101001101001011100110001101101100100010121122221211212212122221111112212112212121122112222121111212211211122212111111111111111111", "positions_angstrom": [[8.431, 8.04, 17.323], [0.661, 9.747, 8.223], [6.392, 0.08, 5.958], [7.056, 6.276, 7.848], [10.372, 2.686, 11.774], [6.651, 4.297, 9.723], [3.548, 4.322, 8.47], [0.527, 3.422, 14.717], [1.014, 5.761, 5.6], [0.955, 9.752, 10.789], [5.965, 1.484, 14.87], [2.032, 4.522, 5.899], [3.645, 10.064, 12.584], [6.659, 8.79, 9.911], [0.21, 8.219, 6.105], [8.94, 2.218, 9.574], [8.786, 9.761, 6.948], [3.663, 5.614, 9.416], [6.623, 9.384, 8.373], [3.448, 2.837, 9.117], [7.683, 5.137, 8.779], [4.352, 8.784, 11.896], [4.848, 4.446, 7.501], [6.923, 8.059, 6.023], [3.56, 4.6, 5.247], [10.406, 5.723, 9.462], [5.168, 5.591, 11.435], [0.083, 6.417, 8.012], [1.436, -0.014, 9.471], [8.781, 2.547, 7.973], [5.964, 7.309, 9.776], [2.126, 7.077, 12.941], [2.834, 0.44, 13.707], [3.571, 4.908, 13.475], [0.452, 0.403, 5.845], [10.192, 7.767, 12.646], [10.4, 6.648, 6.402], [6.131, 1.59, 6.526], [0.349, 4.148, 9.612], [8.005, 0.451, 13.251], [1.228, 3.154, 5.45], [0.747, 6.671, 12.123], [7.602, 1.926, 7.085], [0.953, 1.858, 6.411], [0.787, 6.594, 10.501], [5.069, 4.354, 5.894], [8.801, 5.77, 9.807], [5.603, 9.458, 11.056], [5.224, 2.968, 11.721], [2.431, 1.623, 7.021], [10.278, 2.245, 7.465], [3.515, 6.541, 13.597], [10.442, 2.658, 10.166], [3.51, 1.493, 8.213], [5.62, 2.829, 5.574], [5.017, 1.381, 7.679], [7.576, 1.055, 14.681], [6.077, 4.249, 11.249], [8.871, 6.285, 5.915], [4.605, 6.589, 10.292], [1.019, 1.573, 9.669], [7.275, 6.494, 6.256], [6.05, 5.27, 15.304], [8.676, 9.084, 16.014], [2.263, 4.556, 7.511], [8.531, 4.134, 7.841], [8.091, 9.054, 10.56], [10.399, 9.663, 6.778], [6.222, 5.468, 5.502], [3.064, 0.186, 9.022], [3.092, 10.284, 15.211], [7.186, 9.444, 6.837], [0.509, 1.116, 19.763], [3.855, 10.025, 23.408], [3.862, 6.334, 19.899], [8.608, 8.33, 19.326], [9.091, 2.378, 21.407], [7.351, 7.585, 23.363], [7.357, 10.028, 23.411], [5.602, 3.626, 22.991], [5.597, 3.276, 19.295], [7.354, 0.968, 21.886], [9.675, 1.597, 17.377], [7.205, 0.951, 19.756], [3.852, 2.332, 23.358], [9.042, 1.708, 19.235], [3.857, 6.212, 21.885], [9.104, -0.152, 21.597], [3.637, 3.606, 19.376], [3.851, 4.776, 23.416], [9.527, 9.956, 18.823], [2.097, 2.372, 21.406], [0.357, 4.772, 23.421], [9.099, 7.626, 21.405], [5.606, -0.151, 21.594], [7.871, 3.458, 19.242], [7.591, 6.389, 19.744], [8.905, 5.288, 14.919], [2.103, 2.438, 19.236], [5.604, 5.028, 18.309], [8.804, 5.364, 17.415], [5.606, 8.877, 22.983], [5.6, 2.376, 21.403], [4.434, 5.389, 16.586], [7.352, 4.777, 23.42], [9.239, 4.969, 19.237], [4.168, 8.639, 18.942], [0.347, 2.33, 23.361], [9.101, 3.627, 22.995], [5.574, 7.08, 19.103], [5.606, 5.096, 21.601], [4.158, 3.49, 16.077], [7.354, 6.216, 21.891], [3.816, 0.948, 19.811], [3.572, 1.922, 14.023], [2.108, 8.874, 22.984], [0.358, 6.21, 21.888], [5.365, -0.034, 18.953], [3.544, 6.787, 15.21], [2.113, 7.621, 21.399], [7.346, 2.334, 23.364], [3.861, 7.583, 23.356], [9.105, 5.1, 21.608], [2.229, 7.349, 19.18], [3.854, 0.963, 21.883], [0.585, 0.023, 17.569], [0.237, 6.516, 19.668], [6.762, 8.881, 19.319], [0.192, 3.594, 18.936], [0.362, 7.58, 23.355], [10.258, 9.484, 16.042], [2.105, 5.094, 21.598], [9.105, 8.879, 22.988], [2.849, 6.419, 17.578], [4.974, 10.226, 17.025], [0.355, 10.021, 23.414], [7.638, 6.339, 15.951], [4.281, 1.433, 16.107], [5.442, 1.931, 17.914], [2.102, 10.346, 21.595], [0.353, 0.962, 21.888], [2.103, 3.626, 22.991], [1.732, 8.92, 18.004], [5.606, 7.625, 21.399], [3.646, 7.812, 10.785], [6.263, 0.963, 11.735], [0.434, 5.175, 12.659], [1.77, 3.18, 13.103], [3.659, 8.545, 16.612], [9.627, 9.686, 11.94], [5.592, 7.222, 17.072], [9.153, 3.962, 13.173], [5.334, 3.567, 13.909], [7.157, 4.306, 12.472], [1.39, 0.886, 13.254], [7.817, 10.451, 15.898], [8.301, 2.517, 14.882], [4.636, 7.676, 13.091], [8.239, 7.98, 14.914], [2.186, 1.408, 17.489], [9.688, 3.514, 16.262], [0.036, 7.053, 14.739]]}, "notes_on_the_results": {"known_limit": "Where our DFT code holds a lanthanide's 4f shell in the core, it uses pslibrary's PAW files with an added f projector. That projector was set by agreement with VASP, so a repeat in VASP isn't wholly independent. "}, "run_times": ["melt and quench of 2 cells with the learned potential PET-MAD, 64 runs (162 atoms): 2,286 to 7,151 s each on 4 vCPUs (AMD EPYC, Intel Xeon).", "r²SCAN relaxation in our DFT code, 127 runs (162 atoms): 120 to 1,140 s each on 16 vCPUs (AMD EPYC, Intel Xeon).", "HSE06 single point in our DFT code, 4 runs (162 atoms): 818 to 1,476 s each on 16 vCPUs (Intel Xeon)."]}